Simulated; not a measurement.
{"material": "amorphous SiO₂/largely crystalline HfO₂ with an oxide layer of 50% Ba and 50% Mg", "family": "dipole layers between amorphous silica and largely crystalline hafnia", "design": {"dopant": "Ba", "codopant": "Mg", "share": 50}, "added_cations_1e14_per_cm2": {"Ba": 3.63, "Mg": 3.63}, "method": "Learned potentials made this structure. NEP89 quenched the two films, and PET-MAD relaxed them, and then, with every mass set to 25 u, melted the middle of the stack at 5000 K, held it at 3200 K for 4.5 ps, cooled it to 1400 K in 9 ps and then to 100 K, and relaxed it. r²SCAN at 500 eV (PAW, Γ point, dipole correction) then relaxed it for up to 12 steps, towards 0.12 eV/Å. Atoms tagged 0 stayed where the potentials put them, and those tagged 2 moved as one body. The undoped stacks' and crystalline oxides' values were calculated beforehand in the DFT code, with the same PAW files. A threshold shift is the vacuum step of a blank, which is the same stack with a layer of HfO₂, less this stack's.", "check_against_measurements": "This method missed its check: for six elements, differences between mean shifts were 0.32 V off, where 0.25 was allowed and predicting no change gives 0.44. That supports a large change's direction, and not its size. The other quantities are unchecked. No measured shift was compared for Ba.", "limits": "There is no silicon channel, gate metal or fixed charge, and the layer was put at the interface by hand. The potentials have no explicit long-range electrostatics. PET-MAD's energies favour large dipoles more than r²SCAN's do, so it probably exaggerates differences between layers. The slab's free faces can set its gap. The melt's height is fixed by an assumed volume for each oxide, which the added thickness mostly repeats.", "note": "This is one small glass. Its step scatters from glass to glass by 0.6 to 1.2 V, depending on the layer, so only the mean of many is a prediction. A state's shares are as the DFT code divides it among the atoms, and another division would give other shares.", "zero_of_the_shifts": "The blank only adds HfO₂ to HfO₂, which should shift nothing, yet its vacuum step lies 0.26 ± 0.05 V from that of the stack with no layer, for an unknown cause. So the zero of these shifts is unsure by about that much, and those from the blank were mostly more negative than the measured ones.", "threshold_shift_of_all_cells_V": {"mean": -0.983, "standard_error": 0.074, "cells": 128, "mean_from_the_stack_with_no_layer": -0.718}, "r2SCAN": {"vacuum_step_hafnia_less_silica_eV": -1.022, "slab_gap_eV": 3.987, "highest_filled_state_shares": {"O": 0.93, "Si": 0.0, "Hf": 0.03, "Mg": 0.01, "Ba": 0.03}, "lowest_empty_state_shares": {"O": 0.4, "Si": 0.0, "Hf": 0.6, "Mg": 0.0, "Ba": 0.0}, "threshold_shift_V": 0.024, "largest_force_left_eV_per_angstrom": 2.736, "dopants": {"Ba": {"effective_coordination_number": 6.19, "oxygen_bond_angstrom": 2.776, "share_of_its_oxygens_on_Si": 0.61, "share_of_its_oxygens_on_Hf": 0.48}, "Mg": {"effective_coordination_number": 4.08, "oxygen_bond_angstrom": 2.012, "share_of_its_oxygens_on_Si": 0.64, "share_of_its_oxygens_on_Hf": 0.43}}, "Si_O_Si_bridges": 43, "oxygens_on_one_Si": 11, "O_O_bonds": 0}, "structure_from_the_learned_potentials": {"cell_angstrom": [10.5, 10.5, 29.0], "elements": "O O Si Si Si Si O Si O O O Si O O O O O O O O Si Si Si Si O O O O O O O Si O O O O O O Si O Si O O O Si Si Si Si O O Si Si Si O O O Si O O O O O O Si Si Si O O O O O O Hf O O O Hf O Hf O O Hf Hf O Hf O O O O Hf O Hf Hf O O O O O O O O O O O O O O O O Hf O O Hf Hf O Hf O O O O Hf Hf Hf O Hf Hf Hf Hf O O O O O O Hf O O O O Hf Hf O O Hf O Mg Mg Ba O Ba O Ba O O Ba Mg Mg O O O", "tags": "0100001111100111010100100100001000100110110110111110111110110001001100001121112222212221222111221122212121111112122221121212122112112221121121211111111111111111", "positions_angstrom": [[1.488, 1.186, 7.023], [3.389, 1.433, 9.893], [5.208, 3.607, 6.367], [2.001, 6.512, 8.588], [0.108, 1.765, 7.717], [2.524, 10.424, 6.797], [6.874, 10.101, 10.871], [7.457, 0.162, 16.508], [0.832, 4.519, 13.395], [7.283, 1.627, 15.923], [8.888, 9.832, 16.393], [10.142, 4.735, 8.017], [2.964, 9.984, 8.316], [9.357, 0.152, 10.621], [4.42, 9.468, 10.295], [7.539, 10.114, 13.515], [0.076, 7.246, 5.223], [0.414, 6.934, 11.769], [6.92, 10.474, 6.235], [5.108, 9.484, 12.804], [5.449, 0.636, 6.569], [6.545, 5.991, 6.508], [1.595, 7.883, 11.16], [3.738, 6.014, 6.232], [5.057, 3.62, 7.983], [4.576, 5.142, 10.148], [7.717, 6.801, 5.752], [5.443, 2.107, 5.89], [2.614, 6.814, 5.399], [1.752, 9.341, 5.865], [0.855, 9.153, 10.558], [5.653, 4.68, 9.046], [9.348, 0.839, 7.208], [1.266, 7.563, 7.592], [9.045, 7.06, 13.371], [9.539, 5.99, 7.197], [3.376, 6.123, 7.817], [1.276, 0.995, 11.556], [8.342, 4.232, 10.569], [9.103, 8.836, 6.338], [4.31, 8.616, 11.675], [0.686, 1.909, 9.255], [10.342, 3.314, 7.237], [2.063, 3.338, 11.179], [4.625, 5.537, 11.761], [9.23, 7.217, 6.152], [2.21, 3.948, 12.712], [6.446, 10.479, 12.431], [4.991, 7.153, 11.727], [9.225, 4.234, 9.239], [1.882, 1.938, 10.387], [4.172, 0.146, 9.194], [0.193, 10.296, 11.525], [6.79, 3.944, 9.989], [8.537, 5.703, 11.183], [0.002, 9.923, 13.071], [9.209, 7.024, 11.78], [7.96, 9.428, 8.432], [2.673, 2.909, 13.885], [5.853, 1.455, 12.575], [6.523, 4.466, 5.941], [3.907, 4.44, 5.804], [3.986, 0.092, 6.049], [8.214, 9.594, 10.101], [1.427, 7.761, 5.975], [8.323, 10.082, 7.006], [5.721, 4.722, 12.554], [2.378, 7.078, 10.02], [5.176, 6.732, 6.042], [1.083, 5.178, 8.628], [6.45, 5.825, 8.159], [5.37, 0.556, 8.189], [7.434, 1.63, 19.7], [2.296, 4.933, 16.272], [7.52, 4.262, 21.954], [9.302, 5.534, 20.16], [5.316, 9.562, 18.31], [9.313, 0.325, 20.123], [7.52, 8.043, 23.333], [0.525, 6.796, 21.752], [4.02, 4.268, 21.964], [5.771, 5.379, 22.238], [4.018, 8.046, 23.339], [3.644, 8.64, 16.858], [5.77, 0.135, 22.246], [0.52, 4.267, 21.964], [9.27, 1.497, 23.726], [0.82, 3.138, 18.018], [2.269, 1.502, 23.733], [4.02, 2.798, 23.357], [5.77, 1.499, 23.724], [0.316, 6.868, 19.615], [7.523, 6.427, 19.503], [0.471, 0.532, 18.099], [2.27, 9.194, 23.77], [2.27, 3.947, 23.777], [3.8, 6.03, 17.941], [8.961, 7.934, 19.274], [9.266, 3.942, 23.775], [0.523, 9.521, 21.954], [4.012, 1.549, 21.771], [3.667, 8.778, 19.32], [2.268, 6.752, 23.717], [6.137, 9.706, 16.342], [7.518, 1.544, 21.768], [3.996, 0.615, 17.923], [3.152, 5.278, 12.418], [5.758, 5.605, 20.156], [9.009, 2.731, 19.064], [4.008, 1.943, 19.541], [0.401, 5.677, 18.057], [4.008, 6.797, 21.753], [9.52, 9.699, 18.407], [0.522, 8.044, 23.338], [5.772, 9.19, 23.765], [2.27, 0.14, 22.251], [7.52, 9.517, 21.947], [0.818, 8.526, 18.515], [7.808, 5.315, 17.855], [4.018, 9.521, 21.954], [3.131, 6.827, 16.038], [0.52, 2.797, 23.358], [2.281, 9.901, 17.878], [9.271, 6.747, 23.706], [0.653, 1.853, 19.618], [9.27, 5.378, 22.238], [2.27, 5.384, 22.242], [4.209, 6.916, 19.652], [4.793, 6.374, 15.237], [5.773, 3.944, 23.776], [9.826, 3.711, 15.815], [2.322, 3.093, 20.005], [5.768, 6.75, 23.704], [0.522, 1.549, 21.771], [7.52, 2.795, 23.354], [2.249, 5.93, 20.013], [7.458, 0.156, 18.218], [9.269, 9.188, 23.763], [5.908, 2.77, 19.429], [9.56, 4.179, 17.675], [9.272, 0.134, 22.247], [5.683, 0.24, 20.066], [7.518, 6.791, 21.75], [2.334, 4.485, 18.319], [1.505, 7.464, 14.908], [1.246, 3.736, 15.216], [0.399, 6.351, 13.787], [5.659, 4.271, 16.691], [1.845, 10.367, 15.942], [9.023, 1.821, 13.93], [6.081, 7.785, 18.881], [6.782, 7.76, 14.48], [8.667, 8.176, 10.778], [3.793, 3.198, 17.933], [3.996, 0.787, 14.903], [0.8, 9.28, 14.745], [6.369, 3.098, 11.854], [2.247, 0.52, 19.947], [2.758, 8.418, 12.17], [8.374, 3.128, 11.719]]}, "structure_after_r2SCAN": {"cell_angstrom": [10.5, 10.5, 29.0], "elements": "O O Si Si Si Si O Si O O O Si O O O O O O O O Si Si Si Si O O O O O O O Si O O O O O O Si O Si O O O Si Si Si Si O O Si Si Si O O O Si O O O O O O Si Si Si O O O O O O Hf O O O Hf O Hf O O Hf Hf O Hf O O O O Hf O Hf Hf O O O O O O O O O O O O O O O O Hf O O Hf Hf O Hf O O O O Hf Hf Hf O Hf Hf Hf Hf O O O O O O Hf O O O O Hf Hf O O Hf O Mg Mg Ba O Ba O Ba O O Ba Mg Mg O O O", "tags": "0100001111100111010100100100001000100110110110111110111110110001001100001121112222212221222111221122212121111112122221121212122112112221121121211111111111111111", "positions_angstrom": [[1.488, 1.186, 7.023], [3.399, 1.421, 9.894], [5.208, 3.607, 6.367], [2.001, 6.512, 8.588], [0.108, 1.765, 7.717], [2.524, 10.424, 6.797], [7.022, 10.288, 10.905], [7.123, 0.68, 15.278], [0.657, 4.545, 13.055], [7.17, 2.257, 15.017], [8.593, 10.276, 15.613], [10.142, 4.735, 8.017], [2.964, 9.984, 8.316], [9.457, 0.264, 10.201], [4.521, 9.47, 10.236], [7.285, 10.773, 13.626], [0.076, 7.246, 5.223], [0.346, 7.049, 11.709], [6.92, 10.474, 6.235], [5.266, 9.403, 12.677], [5.449, 0.636, 6.569], [6.545, 5.991, 6.508], [1.6, 7.928, 11.185], [3.738, 6.014, 6.232], [5.057, 3.62, 7.983], [4.512, 5.069, 10.104], [7.717, 6.801, 5.752], [5.443, 2.107, 5.89], [2.614, 6.814, 5.399], [1.752, 9.341, 5.865], [0.97, 9.258, 10.56], [5.653, 4.68, 9.046], [9.348, 0.839, 7.208], [1.266, 7.563, 7.592], [8.868, 7.3, 13.311], [9.539, 5.99, 7.197], [3.376, 6.123, 7.817], [1.262, 1.106, 11.537], [8.328, 4.338, 10.553], [9.103, 8.836, 6.338], [4.409, 8.565, 11.574], [0.73, 1.974, 9.227], [10.342, 3.314, 7.237], [2.156, 3.419, 11.056], [4.554, 5.58, 11.673], [9.23, 7.217, 6.152], [2.125, 4.161, 12.528], [6.299, 10.699, 12.316], [5.082, 7.121, 11.476], [9.221, 4.259, 9.239], [1.924, 2.003, 10.333], [4.172, 0.146, 9.194], [0.132, 10.434, 11.309], [6.788, 4.016, 10.002], [8.557, 5.786, 11.18], [-0.459, 10.177, 12.746], [9.183, 7.16, 11.755], [7.96, 9.428, 8.432], [2.687, 3.256, 13.775], [5.331, 1.499, 12.12], [6.523, 4.466, 5.941], [3.907, 4.44, 5.804], [3.986, 0.092, 6.049], [8.246, 9.683, 10.034], [1.427, 7.761, 5.975], [8.323, 10.082, 7.006], [5.523, 4.67, 12.562], [2.348, 7.121, 10.009], [5.176, 6.732, 6.042], [1.083, 5.178, 8.628], [6.45, 5.825, 8.159], [5.37, 0.556, 8.189], [6.951, 2.298, 18.725], [1.844, 5.608, 15.464], [7.008, 5.024, 21.042], [8.781, 6.232, 19.209], [4.899, 10.36, 17.366], [8.768, 1.098, 19.257], [7.009, 8.805, 22.421], [0.013, 7.558, 20.84], [3.508, 5.03, 21.052], [5.259, 6.14, 21.325], [3.507, 8.808, 22.427], [3.19, 9.381, 15.945], [5.259, 0.896, 21.334], [0.009, 5.029, 21.051], [8.758, 2.259, 22.814], [0.39, 3.83, 17.036], [1.758, 2.264, 22.821], [3.508, 3.56, 22.445], [5.259, 2.261, 22.811], [-0.189, 7.621, 18.756], [6.996, 7.163, 18.586], [-0.054, 1.261, 17.272], [1.759, 9.956, 22.858], [1.758, 4.708, 22.864], [3.263, 6.789, 17.126], [8.461, 8.656, 18.459], [8.755, 4.704, 22.863], [0.011, 10.283, 21.041], [3.501, 2.311, 20.858], [3.223, 9.558, 18.412], [1.757, 7.514, 22.805], [5.69, 10.358, 15.453], [7.007, 2.306, 20.856], [3.498, 1.351, 17.014], [3.038, 5.499, 12.256], [5.255, 6.371, 19.255], [8.554, 3.467, 18.176], [3.522, 2.673, 18.631], [-0.038, 6.401, 17.228], [3.496, 7.559, 20.841], [8.993, 10.422, 17.612], [0.01, 8.806, 22.426], [5.261, 9.952, 22.853], [1.759, 0.902, 21.339], [7.009, 10.279, 21.035], [0.321, 9.25, 17.694], [7.318, 6.158, 16.864], [3.507, 10.283, 21.041], [2.747, 7.478, 15.244], [0.008, 3.559, 22.446], [1.782, 10.605, 17.062], [8.76, 7.509, 22.793], [0.132, 2.605, 18.719], [8.758, 6.14, 21.325], [1.758, 6.146, 21.33], [3.735, 7.714, 18.773], [4.412, 6.91, 14.44], [5.262, 4.706, 22.864], [9.491, 4.782, 15.037], [1.781, 3.846, 19.142], [5.257, 7.512, 22.792], [0.01, 2.311, 20.859], [7.008, 3.557, 22.442], [1.758, 6.704, 19.172], [7.047, 0.825, 17.203], [8.757, 9.949, 22.851], [5.438, 3.456, 18.467], [9.036, 5.014, 16.891], [8.76, 0.896, 21.334], [5.235, 0.977, 19.141], [7.007, 7.552, 20.837], [1.859, 5.261, 17.54], [0.956, 7.936, 14.485], [1.124, 3.944, 15.032], [0.003, 6.223, 14.067], [4.99, 4.465, 15.361], [1.102, 10.926, 15.194], [9.464, 2.248, 13.705], [5.605, 8.52, 17.894], [6.697, 7.929, 14.607], [8.672, 8.277, 10.7], [3.267, 3.945, 17.1], [3.244, 0.66, 13.86], [-0.135, 9.529, 14.526], [6.356, 3.11, 11.847], [1.748, 1.269, 19.061], [2.863, 8.446, 12.128], [8.329, 3.183, 11.664]]}, "run_times": ["melt and quench of 2 cells with the learned potential PET-MAD, 64 runs (160 atoms): 2,010 to 4,848 s each on 4 vCPUs (AMD EPYC, Intel Xeon).", "r²SCAN relaxation, 128 runs (160 atoms): 110 to 1,041 s each on 16 vCPUs (AMD EPYC, Intel Xeon).", "HSE06 single point, 4 runs (160 atoms): 398 to 559 s each on 16 vCPUs (AMD EPYC)."]}